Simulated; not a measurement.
{"title": "On β-ZrF₄(100), one Zr atom takes 2 CF₃COO in exchange for the surface's halide", "sort": "ligand exchange", "process": "A model of a step in thermal atomic layer etching. Materials and reagents are varied systematically, so this pair needn't be a known or workable etch.", "surface": "β-ZrF₄(100). The reacting atom is one of the top Zr atoms, chosen for its low coordination. It starts with 6 F as neighbours, of which 1 F is terminal.", "notation": "Each energy is that of its equation's right side less the left, so it's negative where energy is released. What isn't in square brackets is a gas.", "series": [{"series": "On fluorides and fluorinated surfaces, a metal atom takes 2 CF₃COO in exchange for the surface's halide", "what_changes": "the surface", "here": "β-ZrF₄(100)"}, {"series": "On β-ZrF₄(100), one Zr atom takes 2 of an anionic ligand in exchange for the surface's halide", "what_changes": "the ligand", "here": "CF₃COO"}, {"series": "On β-ZrF₄(100), one Zr atom takes one CF₃COO after another", "what_changes": "their number", "here": 2}], "method": {"slab": "The slab was cut from the crystal, at r²SCAN+rVV10's lattice, as a stoichiometric and nonpolar one whose ending the learned potential PET-MAD chose. Both its sides were relaxed in r²SCAN+rVV10 before its lowest atoms were held. For this record DFT relaxed all but the 54 held atoms of the slab's 160 (Zr₃₂F₁₂₈), in a periodic cell of 12.59 by 12.59 Å at 75° (1.54 nm²) that is 32.5 Å high.", "dft": "Plane-wave PAW DFT in our DFT code, with a cutoff of 570 eV (around which the plane waves fade out), the Γ point alone, Gaussian smearing of 0.02 eV and a dipole correction. Each gas is one molecule in a box, at the same cutoff. Structures were converged on r²SCAN+rVV10's own forces, to 0.03 eV/Å unless a doubt says otherwise, by our optimiser, in which a learned potential only chooses the next point. Each energy is then a single point with a search for lower electronic states, magnetic ones included. The values in HSE06-D3(BJ), rev-vdW-DF2, RPBE and ωB97M-V are such single points on r²SCAN+rVV10's structures, and not those methods' own minima or saddles. RPBE has no dispersion term, so can put a state that dispersion binds, as it does a large adsorbed molecule, far too high.", "search": "Each changed surface was searched with the potential PET-MAD-S 1.6, learned from r²SCAN without spin, with D3(BJ) added, in 144 to 480 relaxations from random starts, short hot dynamics, ligands placed anew and hops of anions. Only forms in which every ligand is whole and bonded to the reacting atom, and no other metal atom has moved by over 1.6 Å, were counted. Those counts include a deeper search, from new starts and with more moves of anions, for the surface with 2 CF₃COO on its Zr atom and 2 F fewer and the surface without its Zr atom and 4 F. For the surface with 2 CF₃COO on its Zr atom and 2 F fewer, DFT also relaxed a form that was found from another start, or on the matching slab of Hf. The vacancy was also searched without the limit on moves, which gained 0.1 eV at most. More starts were then made from these states' forms and their relatives' (with other ligands, or more or fewer, on this slab or a like one), and most were first relaxed and ranked with a second learned potential. Such a start led DFT to the given form of [the surface with 2 CF₃COO on its Zr atom and 2 F fewer]. This record's counts and times leave out that ranking, and the starts that weren't kept. Molecules' shapes and spins were searched with the learned potential OrbMol-v2. DFT relaxed the lowest one or few of each, and its own lowest is given. A lower form may exist.", "crystal": "The bulk crystal is ZrF₄ in the space group C2/c, relaxed in r²SCAN+rVV10, with a 3×3×4 mesh of k-points."}, "known_errors": ["This sort missed our check against the temperatures at which chlorosilanes and TiCl₄ begin to etch fluoride powders, which tests only an order. Over 17 cases, the energy of an atom's whole removal from one flat face in r²SCAN+rVV10 put 28 of 38 like pairs (74%) in the measured order, where the mark was 75% and chance gives 50%. Those cases rest on seven slabs, and no other ligand or sort of surface was tested.", "A search with twice the effort and another seed led DFT to a form of one of the changed surfaces over 0.1 eV lower in 11 of 46 repeated cases (by up to 1.33 eV). Those repeats were made without any deeper search. On halides, slabs with 1.5 to 2.1 times the atoms changed 12 cases' energies by 0.076 eV on average (2.1% of their mean size), and by at most 0.22. VASP, on the same structures and where it found the same total moments, changed 26 cases' energies by 0.035 eV on average (1.3% of their mean size), and by at most 0.18. A finer k-mesh changed 24 cases' energies by 0.007 eV on average (0.2% of their mean size), and by at most 0.08.", "With two or more ligands on the atom, one search alone can miss a far lower form. ", "Molecules and crystals passed our check of the changes between like cases, against measured or tabulated enthalpies, which include the vibrations that these energies lack. r²SCAN+rVV10's mean errors, with their shares of the enthalpies' mean size, were 0.17 eV (5%) for 19 sublimations of halides, 0.10 eV (9%) for 13 gaseous dimers and adducts, 0.31 eV (33%) for 9 gas reactions that each exchange two to four F for Cl (half of it from InF₃ alone) and 0.33 eV (35%) for 4 reactions that form gaseous acetylacetonates. In the first two groups its values mostly lie above the enthalpies. On r²SCAN+rVV10's structures the four shares were 4, 8, 50 and 52% in HSE06-D3(BJ); 11, 10, 39 and 46% in rev-vdW-DF2; 43, 42, 41 and 53% in RPBE; 4, 5, 35 and 24% in ωB97M-V.", "Energies are electronic ones, extrapolated to no smearing, with no zero-point, thermal or entropy terms and no spin–orbit coupling. They hold for this slab and coverage, and the slab's size wasn't varied for this case.", "These are differences between minima. No barrier was calculated, nor any decomposition of the ligands, and each gas is the one written molecule, though some would condense or form larger ones."], "values": [{"quantity": "energy to take up the last ligand from its acid", "definition": "[the surface with 1 CF₃COO on its Zr atom and 1 F fewer] + CF₃COOH → [the surface with 2 CF₃COO on its Zr atom and 2 F fewer] + HF", "eV": {"r²SCAN+rVV10": -0.25, "HSE06-D3(BJ)": -0.17, "rev-vdW-DF2": -0.03, "RPBE": 0.73, "ωB97M-V": -0.28}, "agreement": "The 4 methods with dispersion agree on the sign, and span 0.25 eV, or 100% of r²SCAN+rVV10's value. RPBE, without dispersion, has the opposite sign to r²SCAN+rVV10."}, {"quantity": "energy for the atom to leave with its ligands", "definition": "[the surface with 2 CF₃COO on its Zr atom and 2 F fewer] → [the surface without its Zr atom and 4 F] + ZrF₂(CF₃COO)₂", "eV": {"r²SCAN+rVV10": 4.55, "HSE06-D3(BJ)": 4.12, "rev-vdW-DF2": 3.38, "RPBE": 0.36, "ωB97M-V": 4.61}, "agreement": "The 4 methods with dispersion agree on the sign, and span 1.23 eV, or 27% of r²SCAN+rVV10's value. RPBE, without dispersion, has the same sign as r²SCAN+rVV10."}, {"quantity": "energy for the atom to leave as its plain halide", "definition": "[the starting surface] → [the surface without its Zr atom and 4 F] + ZrF₄", "eV": {"r²SCAN+rVV10": 3.45, "HSE06-D3(BJ)": 3.1, "rev-vdW-DF2": 2.56, "RPBE": 0.65, "ωB97M-V": 3.49}, "agreement": "The 4 methods with dispersion agree on the sign, and span 0.93 eV, or 27% of r²SCAN+rVV10's value. RPBE, without dispersion, has the same sign as r²SCAN+rVV10."}, {"quantity": "energy of the whole removal from this site", "definition": "[the starting surface] + 2 CF₃COOH → [the surface without its Zr atom and 4 F] + ZrF₂(CF₃COO)₂ + 2 HF", "eV": {"r²SCAN+rVV10": 3.89, "HSE06-D3(BJ)": 3.59, "rev-vdW-DF2": 3.13, "RPBE": 1.56, "ωB97M-V": 3.9}, "agreement": "The 4 methods with dispersion agree on the sign, and span 0.77 eV, or 20% of r²SCAN+rVV10's value. RPBE, without dispersion, has the same sign as r²SCAN+rVV10."}, {"quantity": "energy of the whole removal from the bulk crystal", "definition": "[one Zr atom's share of the bulk crystal] + 2 CF₃COOH → ZrF₂(CF₃COO)₂ + 2 HF", "eV": {"r²SCAN+rVV10": 3.03, "HSE06-D3(BJ)": 2.77, "rev-vdW-DF2": 2.45, "RPBE": 1.29, "ωB97M-V": 3.03}, "agreement": "The 4 methods with dispersion agree on the sign, and span 0.58 eV, or 19% of r²SCAN+rVV10's value. RPBE, without dispersion, has the same sign as r²SCAN+rVV10."}], "states": {"about": "All of these are r²SCAN+rVV10's, unless a key names another method. An atom's number is its place in the cell, and a bonded neighbour is any atom within about 1.3 times the sum of the covalent radii. A slab's gap and edges are those of the whole thin slab at its k-points, surface states and underside included, so they aren't the material's own. Where a molecule has no bound empty level, its LUMO is a state of its box. The dipole is the whole cell's, and is positive where its positive end is on top. Numbers differ from state to state. Positions are those of the reacting atom, its ligands and their bonded neighbours, or of the atoms around a vacancy, with the vacuum along +z.", "each": [{"state": "the starting surface", "formula": "Zr₃₂F₁₂₈", "bonded_neighbours_Å": {"Zr25": "F143 1.87, F133 2.02, F110 2.03, F119 2.04, F124 2.05, F116 2.12"}, "bonds_that_tie_it_to_the_surface_Å": {"Zr25": [2.02, 2.03, 2.04, 2.05, 2.12]}, "bader_charges_e": {"Zr25": 2.88}, "gap_eV": {"r²SCAN+rVV10": 5.56, "HSE06-D3(BJ)": 7.06}, "band_edges_from_the_vacuum_eV": {"r²SCAN+rVV10": {"highest_filled": -10.82, "lowest_empty": -5.26}, "HSE06-D3(BJ)": {"highest_filled": -11.98, "lowest_empty": -4.92}}, "dipole_e_Å": 0.01, "positions_Å": "Zr25 15.18 11.83 17.91; F110 17.09 11.22 18.23; F116 15.98 12.85 16.23; F119 13.26 11.81 17.20; F124 15.23 10.32 16.52; F133 14.82 13.74 18.44; F143 14.66 11.03 19.52"}, {"state": "the surface with 1 CF₃COO on its Zr atom and 1 F fewer", "formula": "Zr₃₂C₂O₂F₁₃₀", "other_starts_relaxed_by_dft_lie_higher_by_eV": [0.31, 0.38, 0.45], "bonded_neighbours_Å": {"Zr25": "F143 1.88, F110 2.09, F119 2.09, F133 2.11, F124 2.11, F116 2.12, O160 2.18"}, "bonds_that_tie_it_to_the_surface_Å": {"Zr25": [2.09, 2.09, 2.11, 2.11, 2.12]}, "ligands'_bonds_to_metal_atoms_Å": ["CF₃COO: O160–Zr25 2.18, O166–Zr24 2.13"], "rise_from_its_starting_place_Å": 0.02, "bader_charges_e": {"Zr25": 2.89, "O160": -1.25, "O166": -1.25, "sum over the ligands": -0.69}, "gap_eV": {"r²SCAN+rVV10": 4.47, "HSE06-D3(BJ)": 5.8}, "dipole_e_Å": 0.05}, {"state": "the surface with 2 CF₃COO on its Zr atom and 2 F fewer", "formula": "Zr₃₂C₄O₄F₁₃₂", "other_starts_relaxed_by_dft_lie_higher_by_eV": [0.08, 0.23, 0.23, 0.23, 0.44], "bonded_neighbours_Å": {"Zr25": "F116 2.03, F119 2.04, F133 2.07, F124 2.08, F110 2.09, O172 2.09, O165 2.13"}, "bonds_that_tie_it_to_the_surface_Å": {"Zr25": [2.03, 2.04, 2.07, 2.08, 2.09]}, "ligands'_bonds_to_metal_atoms_Å": ["CF₃COO: O159–Zr24 2.20, O165–Zr25 2.13", "CF₃COO: O166–Zr21 2.24, O172–Zr25 2.09"], "rise_from_its_starting_place_Å": -0.09, "bader_charges_e": {"Zr25": 2.89, "O159": -1.25, "O165": -1.25, "O166": -1.25, "O172": -1.24, "sum over the ligands": -1.38}, "gap_eV": {"r²SCAN+rVV10": 4.61, "HSE06-D3(BJ)": 5.96}, "band_edges_from_the_vacuum_eV": {"r²SCAN+rVV10": {"highest_filled": -9.63, "lowest_empty": -5.02}, "HSE06-D3(BJ)": {"highest_filled": -10.63, "lowest_empty": -4.67}}, "dipole_e_Å": 0.23, "positions_Å": "Zr21 18.54 9.68 17.93; Zr24 13.92 15.73 17.92; Zr25 15.17 11.92 17.82; F110 17.14 11.27 17.95; F116 15.97 12.96 16.27; F119 13.25 11.41 17.35; F124 15.29 10.46 16.35; F133 13.99 13.63 17.86; O159 15.85 15.37 18.92; C160 16.29 14.38 19.55; C161 17.22 14.70 20.74; F162 18.28 15.37 20.29; F163 16.57 15.45 21.62; F164 17.64 13.59 21.34; O165 16.08 13.17 19.30; O166 16.74 9.00 19.09; C167 15.70 9.41 19.61; C168 15.19 8.65 20.86; F169 13.97 9.03 21.20; F170 15.21 7.34 20.64; F171 16.03 8.93 21.87; O172 14.99 10.40 19.24"}, {"state": "CF₃COOH", "formula": "C₂HO₂F₃", "bonded_neighbours_Å": {"H1": "O2 0.97"}, "bader_charges_e": {"H1": 0.61, "O8": -1.18}}, {"state": "HF", "formula": "HF", "bonded_neighbours_Å": {"H1": "F2 0.92"}, "bader_charges_e": {"H1": 0.72, "F2": -0.72}}, {"state": "the surface without its Zr atom and 4 F", "formula": "Zr₃₁F₁₂₄", "other_starts_relaxed_by_dft_lie_higher_by_eV": [0.0, 0.06, 0.11, 0.2], "bonded_neighbours_Å": {"F121": "Zr27 1.91", "F129": "Zr24 1.89", "F109": "Zr21 1.89", "Zr24": "F139 1.89, F129 1.89, F114 2.02, F115 2.12, F140 2.15, F120 2.17", "Zr21": "F109 1.89, F137 1.89, F138 2.05, F110 2.08, F112 2.13, F124 2.15", "Zr23": "F144 1.86, F111 2.04, F113 2.07, F116 2.07, F132 2.08, F123 2.09", "Zr26": "F89 2.03, F69 2.04, F120 2.05, F91 2.05, F67 2.09, F131 2.10, F128 2.11", "F116": "Zr23 2.07, Zr7 2.21"}, "gap_eV": {"r²SCAN+rVV10": 5.34, "HSE06-D3(BJ)": 6.87}, "dipole_e_Å": -0.05, "positions_Å": "Zr21 18.72 9.60 18.00; Zr23 11.12 11.19 16.97; Zr24 13.94 15.61 17.89; Zr26 16.74 14.57 15.05; F109 17.22 10.01 19.06; F116 12.07 10.85 15.17; F121 15.20 10.43 16.27; F129 13.27 13.93 18.42"}, {"state": "ZrF₂(CF₃COO)₂", "formula": "ZrC₄O₄F₈", "other_starts_relaxed_by_dft_lie_higher_by_eV": [0.05], "bonded_neighbours_Å": {"Zr1": "F2 1.89, F3 1.89, O11 2.15, O10 2.15, O17 2.31, O4 2.31, C12 2.56, C5 2.56"}, "bader_charges_e": {"Zr1": 2.75, "F2": -0.67, "F3": -0.67, "O4": -1.22, "O10": -1.21, "O11": -1.21, "O17": -1.22}, "homo_lumo_gap_eV": {"r²SCAN+rVV10": 5.47, "HSE06-D3(BJ)": 6.87}, "positions_Å": "Zr1 7.77 8.15 11.08; F2 8.54 6.55 11.71; F3 6.23 8.41 12.15; O4 7.79 10.36 10.41; C5 8.78 10.50 11.15; C6 9.49 11.86 11.29; F7 10.77 11.73 10.96; F8 8.93 12.77 10.50; F9 9.41 12.28 12.56; O10 9.24 9.53 11.84; O11 6.79 7.64 9.24; C12 7.86 7.75 8.56; C13 7.77 7.48 7.04; F14 7.36 6.23 6.83; F15 8.95 7.66 6.45; F16 6.89 8.32 6.49; O17 8.94 8.05 9.10"}, {"state": "ZrF₄", "formula": "ZrF₄", "bonded_neighbours_Å": {"Zr1": "F5 1.90, F3 1.90, F2 1.90, F4 1.90"}, "bader_charges_e": {"Zr1": 2.75, "F5": -0.69}}]}, "run_times": ["r²SCAN+rVV10 relaxation in our DFT code, with the learned potential PET-MAD choosing the steps, 21 runs (155 to 172 atoms): 52 to 573 s each on 16 vCPUs (AMD EPYC, AMD EPYC 9755, Intel Xeon).", "r²SCAN+rVV10 single point in our DFT code, with a search for lower electronic states, 21 runs (155 to 172 atoms): 105 to 644 s each on 16 vCPUs (AMD EPYC, AMD EPYC 9755, Intel Xeon).", "search for low forms with the learned potential PET-MAD and D3(BJ), 5 runs (155 to 172 atoms): 1,862 to 4,678 s each on 16 vCPUs (AMD EPYC, Intel Xeon).", "search for low forms with the learned potential PET-MAD and D3(BJ), 3 runs (155 to 160 atoms): 2,904 to 3,748 s each on 32 vCPUs (AMD EPYC).", "rev-vdW-DF2 single point in our DFT code, with a search for lower electronic states, 5 runs (155 to 172 atoms): 51 to 265 s each on 16 vCPUs (AMD EPYC, AMD EPYC 9755, Intel Xeon).", "RPBE single point in our DFT code, with a search for lower electronic states, 5 runs (155 to 172 atoms): 42 to 154 s each on 16 vCPUs (AMD EPYC, AMD EPYC 9755).", "HSE06-D3(BJ) single point in our DFT code, with a search for lower electronic states, 2 runs (155 to 160 atoms): 21 to 23 s each on one H200.", "ωB97M-V single point in our DFT code, with a search for lower electronic states (160 atoms): 59 s on one H200.", "HSE06-D3(BJ) single point in our DFT code, with a search for lower electronic states (166 atoms): 1,228 s on 16 vCPUs (Intel Xeon).", "ωB97M-V single point in our DFT code, with a search for lower electronic states (166 atoms): 7,123 s on 16 vCPUs (Intel Xeon).", "HSE06-D3(BJ) single point in our DFT code, with a search for lower electronic states, 2 runs (155 to 172 atoms): 22 to 26 s each on one H100.", "ωB97M-V single point in our DFT code, with a search for lower electronic states, 3 runs (155 to 172 atoms): 62 to 76 s each on one H100.", "search for a molecule's low forms with the learned potential OrbMol-v2, 4 runs (2 to 17 atoms): 13 to 51 s each on 8 vCPUs (AMD EPYC, Intel Xeon).", "r²SCAN+rVV10 relaxation of a molecule in our DFT code, with the learned potential OrbMol-v2 choosing the steps, 5 runs (2 to 17 atoms): 12 to 126 s each on 16 vCPUs (AMD EPYC, Intel Xeon).", "r²SCAN+rVV10 single point of a molecule in our DFT code, with a search for lower electronic states, 3 runs (2 to 8 atoms): 32 to 44 s each on 8 vCPUs (AMD EPYC).", "rev-vdW-DF2 single point of a molecule in our DFT code, with a search for lower electronic states, 3 runs (2 to 8 atoms): 18 to 27 s each on 8 vCPUs (AMD EPYC).", "RPBE single point of a molecule in our DFT code, with a search for lower electronic states, 3 runs (2 to 8 atoms): 9 to 14 s each on 8 vCPUs (AMD EPYC).", "HSE06-D3(BJ) single point of a molecule in our DFT code, with a search for lower electronic states, 2 runs (5 to 8 atoms): 12 to 15 s each on one H200.", "ωB97M-V single point of a molecule in our DFT code, with a search for lower electronic states, 2 runs (5 to 8 atoms): 14 to 19 s each on one H200.", "HSE06-D3(BJ) single point of a molecule in our DFT code, with a search for lower electronic states (2 atoms): 19 s on 8 vCPUs (AMD EPYC).", "ωB97M-V single point of a molecule in our DFT code, with a search for lower electronic states (2 atoms): 66 s on 8 vCPUs (AMD EPYC).", "r²SCAN+rVV10 single point of a molecule in our DFT code, with a search for lower electronic states, 2 runs (17 atoms): 58 to 69 s each on 16 vCPUs (AMD EPYC).", "rev-vdW-DF2 single point of a molecule in our DFT code, with a search for lower electronic states (17 atoms): 137 s on 16 vCPUs (Intel Xeon).", "RPBE single point of a molecule in our DFT code, with a search for lower electronic states (17 atoms): 22 s on 16 vCPUs (Intel Xeon).", "HSE06-D3(BJ) single point of a molecule in our DFT code, with a search for lower electronic states (17 atoms): 118 s on 16 vCPUs (Intel Xeon).", "ωB97M-V single point of a molecule in our DFT code, with a search for lower electronic states (17 atoms): 363 s on 16 vCPUs (Intel Xeon).", "r²SCAN+rVV10 single point of the bulk crystal in our DFT code, with a search for lower electronic states (30 atoms): 18 s on 16 vCPUs (AMD EPYC).", "rev-vdW-DF2 single point of the bulk crystal in our DFT code, with a search for lower electronic states (30 atoms): 11 s on 16 vCPUs (AMD EPYC).", "RPBE single point of the bulk crystal in our DFT code, with a search for lower electronic states (30 atoms): 10 s on 16 vCPUs (AMD EPYC).", "HSE06-D3(BJ) single point of the bulk crystal in our DFT code, with a search for lower electronic states (30 atoms): 23 s on one H200.", "ωB97M-V single point of the bulk crystal in our DFT code, with a search for lower electronic states (30 atoms): 36 s on one H200."]}